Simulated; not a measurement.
{"formula": "InPS4", "space_group": "C222_1", "property": "orbital make-up of the electronic states", "method": {"name": "r²SCAN+rVV10, with Löwdin's projections of the states", "program": "our DFT code", "known_error": "In our tests on 61 crystals, our DFT code and VASP agreed within 0.05 eV on a centre and 1 point on a share nine times in ten, but another choice of orbitals often changes a share by 10 to 60% of itself, and typically moves a centre by 0.1 eV, or by 0.3 for an early metal's d and 0.7 for a metal's p."}, "notes": ["Our DFT code projects the states on free atoms' orbitals, made orthogonal by Löwdin's method, and our own script averages over energy, so counts and shares are approximate.", "A shell's centre is the mean energy of the middle 80% of its filled states, over all its element's atoms, and its marks are the means around their 10% and 90% points. Its count includes its share of the bonds, so a formally empty shell has one too.", "Energies are from the valence-band top, and states are counted down to −17 eV. A shell may have gaps between its marks, so its centre is a mean and needn't be a level. Weight in a distant band can pull a mark far out, and the centre too.", "The shares of the highest filled and the lowest empty state are means over any states that are degenerate with them. Those within 0.3 eV can differ, since a flatter band nearby can outweigh that state.", "The rest of the states lies in shells that aren't named, such as most elements' outer s, or in no orbital, as between the atoms.", "These states are calculated without spin–orbit coupling, which would split In 5p.", "The remaining notes are on the crystal's structure and ground state.", "The gap in r²SCAN+rVV10 is typically 20 to 30% too narrow, by our tests."], "caution": "The crystal's structure or ground state is in some doubt; see the notes after the results.", "values": {"filled_shells": {"In 5s": {"electrons_per_atom": 1.0, "centre_eV": -6.22, "lower_mark_eV": -12.4, "upper_mark_eV": -3.0}, "In 5p": {"electrons_per_atom": 1.5, "centre_eV": null, "lower_mark_eV": null, "upper_mark_eV": -1.4}, "P 3p": {"electrons_per_atom": 2.8, "centre_eV": null, "lower_mark_eV": null, "upper_mark_eV": -3.8}, "S 3p": {"electrons_per_atom": 4.5, "centre_eV": -2.43, "lower_mark_eV": -6.1, "upper_mark_eV": -0.5}}, "shares_within_0.3_eV_of_the_valence_band_top_percent": {"S 3p": 96, "In 5p": 1, "P 3p": 1, "the rest": 3}, "shares_within_0.3_eV_of_the_conduction_band_bottom_percent": {"S 3p": 39, "In 5s": 31, "In 5p": 7, "P 3p": 6, "the rest": 17}, "shares_of_the_highest_filled_state_percent": {"S 3p": 97, "P 3p": 1, "In 5p": 1, "the rest": 2}, "shares_of_the_lowest_empty_state_percent": {"In 5s": 44, "S 3p": 40, "P 3p": 1, "In 5p": 1, "the rest": 14}}, "structure": {"cell": {"a": 8.248, "b": 8.403, "c": 8.214}, "sites": [["In", "4b", 0, 0.1883, 0.25], ["P", "4a", 0.339, 0, 0], ["S", "8c", 0.0215, 0.2983, 0.5264], ["S", "8c", 0.2138, 0.0294, 0.788]], "relaxed_in": "r²SCAN+rVV10", "starting_structure": "a calculated one from the Alexandria database"}, "ground_state": {"method": "r²SCAN+rVV10", "program": "our DFT code", "energy_above_hull_meV_per_atom": 37, "magnetic_order": "none"}, "notes_on_the_results": {"notes": ["Part of In 5p lies far down, among the s bands, which pull its lower mark down to −14.0 eV, and can pull its centre too, which comes out at −5.71 eV, so neither is given as a value.", "Part of P 3p lies far down, among the s bands, which pull its lower mark down to −13.0 eV, and can pull its centre too, which comes out at −7.56 eV, so neither is given as a value.", "The remaining notes are on the crystal's structure and ground state.", "Another structure of this formula, a measured one (COD 2106498) in space group I-4, lies 36 meV per atom below the crystal."]}, "run_times": {"this_property": ["Our DFT code, r²SCAN+rVV10 single point with density of states (12 atoms, 75 k-points, 700-point k-mesh for the density of states): 25 s on 16 vCPUs (AMD EPYC)."]}}